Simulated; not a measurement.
{"formula": "Sr2Ag3In4Ge", "space_group": "P-4m2", "property": "relaxed structure and formation energy", "method": {"name": "r²SCAN", "program": "dft", "known_error": "On alloys and other crystals with few anions or none in our tests, it missed measured formation enthalpies by 0.05 eV per atom and volumes by 1.5% on average. Its competing phases and elements may have used any of our builds. Put on one zero, their energies agreed within 0.13 meV per atom in nine of ten, but about one magnetic run in fifty ended in another state."}, "notes": ["A learned potential took the relaxation's first steps, and DFT finished it. No distortion of lower symmetry was looked for, except any that an order of spins or orbitals brings, so the crystal may be unstable against one.", "The hull is built from a list of measured and predicted phases of these elements, in the same method. Most of those were relaxed by a learned potential and then loosely by DFT, which in a few left the potential's cell as it was.", "In our tests the cohesive energies of 22 transition metals missed by 0.4 eV per atom on average, and a compound carries its elements' errors in proportion.", "The states at the Fermi level are averaged over about 0.1 eV.", "A label such as Ag1 counts that element's sites, in the structure's order.", "The formation energy is relative to fcc Sr (ferromagnetic in r²SCAN, unlike the real metal; the moments lower that metal by about 8 meV per Sr atom), fcc Ag, tetragonal In and diamond Ge.", "Our list of phases has no other structure of this formula, so none was compared."], "values": {"formation_energy_eV_per_atom": -0.345, "energy_above_hull_meV_per_atom": 53, "cohesive_energy_eV_per_atom": 2.91, "band_gap_eV": 0.0, "states_at_fermi_level_per_eV_per_atom": 0.4, "unenhanced_sommerfeld_coefficient_mJ_per_K2_per_mol_of_atoms": 0.95, "density_g_per_cm3": 6.76, "volume_Å3_per_atom": 25.3, "magnetic_order": "none", "dimensions_of_bonding": 3, "is_polar": false, "nearest_neighbours_Å": {"Ag–In": 2.72, "In–Ge": 2.8, "Sr–Ag": 3.52}, "neighbours": {"Sr": "6 Ag (4 at 3.52 and 2 at 3.76 Å), 8 In (4 at 3.53 and 4 at 3.78 Å) and 2 Ge at 3.76 Å", "Ag1": "4 In at 2.80 Å, 4 Ge at 3.25 Å and 4 Sr at 3.76 Å [distorted cuboctahedron]", "Ag2": "5 In (1 at 2.72 and 4 at 2.84 Å) and 4 Sr at 3.52 Å", "In1 and In2": "4 Ag at 2.84 Å, 4 In at 3.25 Å and 4 Sr at 3.78 Å [distorted cuboctahedron]", "In3": "3 Ag (1 at 2.72 and 2 at 2.80 Å), 2 Ge at 2.80 Å and 4 Sr at 3.53 Å", "Ge": "4 In at 2.80 Å, 4 Ag at 3.25 Å and 4 Sr at 3.76 Å [distorted cuboctahedron]"}, "lowest_mixture_of_other_formulas": [{"formula": "SrAgIn3", "space_group": "I4mm", "share_of_atoms": 0.556, "formation_energy_eV_per_atom": -0.415, "structure_is_by_analogy": true}, {"formula": "Sr2AgGe3", "space_group": "Fmmm", "share_of_atoms": 0.2, "formation_energy_eV_per_atom": -0.6, "structure_is_from": "OQMD"}, {"formula": "Ag7In", "space_group": "Fm-3m", "share_of_atoms": 0.178, "formation_energy_eV_per_atom": -0.032, "structure_is_from": "Alexandria"}, {"formula": "SrIn2", "space_group": "P6_3/mmc", "share_of_atoms": 0.067, "formation_energy_eV_per_atom": -0.621, "structure_is_from": "the Materials Project"}], "energy_above_that_mixture_meV_per_atom": 53}, "structure": {"cell": {"a": 4.599, "c": 11.963}, "sites": [["Sr", "2g", 0, 0.5, 0.2488], ["Ag", "1a", 0, 0, 0], ["Ag", "2g", 0, 0.5, 0.6389], ["In", "1c", 0.5, 0.5, 0.5], ["In", "1d", 0, 0, 0.5], ["In", "2g", 0, 0.5, 0.8663], ["Ge", "1b", 0.5, 0.5, 0]], "relaxed_in": "r²SCAN", "before_relaxation": {"source": "a calculated one from the Alexandria database", "space_group": "P-4m2", "cell": {"a": 4.666, "c": 11.99}, "sites": [["Sr", "2g", 0, 0.5, 0.2465], ["Ag", "1a", 0, 0, 0], ["Ag", "2g", 0, 0.5, 0.6392], ["In", "1c", 0.5, 0.5, 0.5], ["In", "1d", 0, 0, 0.5], ["In", "2g", 0, 0.5, 0.8669], ["Ge", "1b", 0.5, 0.5, 0]]}}, "notes_on_the_results": {"notes": ["No lower state came from starting with parallel spins."]}, "run_times": {"relaxation_and_ground_state": ["The learned potential PET-MAD, first guess at the structure, which DFT may not use (10 atoms): 16 s on 4 vCPUs (AMD EPYC).", "r²SCAN single point, 5 runs (10 atoms): from 10 s (128 k-points, light settings) to 27 s (384 k-points) on 4 vCPUs (AMD EPYC), summing to 96 s.", "r²SCAN relaxation (10 atoms, 144 k-points, 5 steps): 25 s on 4 vCPUs (AMD EPYC).", "r²SCAN single point with band energies (10 atoms, 196 k-points, bands at 101 k-points): 15 s on 16 vCPUs (AMD EPYC).", "Together these used 13 vCPU-minutes."]}}